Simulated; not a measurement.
{"formula": "C12H14Cl2N2Pd", "space_group": "P-1", "property": "orbital make-up of the electronic states", "method": {"name": "r²SCAN+rVV10, with Löwdin's projections of the states", "program": "our DFT code", "known_error": "In our tests on 61 crystals, our DFT code and VASP agreed within 0.05 eV on a centre and 1 point on a share nine times in ten, but another choice of orbitals often changes a share by 10 to 60% of itself, and typically moves a centre by 0.1 eV, or by 0.3 for an early metal's d and 0.7 for a metal's p."}, "notes": ["Our DFT code projects the states on free atoms' orbitals, made orthogonal by Löwdin's method, and our own script averages over energy, so counts and shares are approximate.", "A shell's centre is the mean energy of the middle 80% of its filled states, over all its element's atoms, and its marks are the means around their 10% and 90% points. Its count includes its share of the bonds, so a formally empty shell has one too.", "What a shell has below the lowest energy that is counted, as in the 2s bands of N, O and F, is left out, so its count can be short.", "Energies are from the valence-band top, and states are counted down to −12 eV. A shell may have gaps between its marks, so its centre is a mean and needn't be a level. Weight in a distant band can pull a mark far out, and the centre too.", "The shares of the highest filled and the lowest empty state are means over any states that are degenerate with them. Those within 0.3 eV can differ, since a flatter band nearby can outweigh that state.", "The rest of the states lies in shells that aren't named, such as most elements' outer s, or in no orbital, as between the atoms. Most metals' empty p shells aren't projected on, so their neighbours' counts and shares take in part of that weight.", "The remaining notes are on the crystal's structure and ground state.", "In a crystal of molecules, the gap in r²SCAN+rVV10 was typically 35 to 45% narrower than by G₀W₀ in our tests."], "values": {"filled_shells": {"N 2p": {"electrons_per_atom": 3.3, "centre_eV": -5.21, "lower_mark_eV": -9.3, "upper_mark_eV": -2.0}, "H 1s": {"electrons_per_atom": 0.7, "centre_eV": -5.55, "lower_mark_eV": -9.7, "upper_mark_eV": -3.1}, "Pd 4d": {"electrons_per_atom": 8.7, "centre_eV": -1.57, "lower_mark_eV": -4.6, "upper_mark_eV": -0.1}, "C 2p": {"electrons_per_atom": 2.9, "centre_eV": -4.97, "lower_mark_eV": -9.5, "upper_mark_eV": -1.5}, "Cl 3p": {"electrons_per_atom": 5.6, "centre_eV": -1.66, "lower_mark_eV": -3.6, "upper_mark_eV": -0.2}}, "shares_within_0.3_eV_of_the_valence_band_top_percent": {"Pd 4d": 51, "Cl 3p": 42, "C 2p": 4, "N 2p": 1, "the rest": 3}, "shares_within_0.3_eV_of_the_conduction_band_bottom_percent": {"Pd 4d": 43, "Cl 3p": 25, "N 2p": 14, "C 2p": 5, "H 1s": 2, "the rest": 12}, "shares_of_the_highest_filled_state_percent": {"Pd 4d": 47, "Cl 3p": 46, "C 2p": 5, "the rest": 1}, "shares_of_the_lowest_empty_state_percent": {"Pd 4d": 41, "Cl 3p": 25, "N 2p": 13, "C 2p": 6, "H 1s": 3, "the rest": 12}}, "structure": {"cell": {"a": 5.662, "b": 7.127, "c": 8.368, "alpha": 69.81, "beta": 80.12, "gamma": 85.42}, "sites": [["N", "2i", 0.2612, 0.8763, 0.8692], ["H", "2i", 0.071, 0.9434, 0.6669], ["H", "2i", 0.1876, 0.6648, 0.4837], ["H", "2i", 0.2129, 0.3703, 0.0889], ["H", "2i", 0.2689, 0.3899, 0.3722], ["H", "2i", 0.2968, 0.9062, 0.3709], ["H", "2i", 0.4714, 0.7968, 0.0634], ["H", "2i", 0.4952, 0.6976, 0.3943], ["Pd", "1a", 0, 0, 0], ["C", "2i", 0.2315, 0.8694, 0.716], ["C", "2i", 0.3415, 0.7594, 0.4594], ["C", "2i", 0.3686, 0.3024, 0.1482], ["C", "2i", 0.3937, 0.7726, 0.6241], ["C", "2i", 0.4013, 0.3131, 0.3054], ["C", "2i", 0.4574, 0.7914, 0.9376], ["Cl", "2i", 0.0722, 0.3122, 0.7935]], "relaxed_in": "r²SCAN+rVV10", "starting_structure": "a measured one from the Crystallography Open Database"}, "ground_state": {"method": "r²SCAN+rVV10", "program": "our DFT code", "energy_above_hull_meV_per_atom": 187, "magnetic_order": "none"}, "run_times": {"this_property": ["Our DFT code, r²SCAN+rVV10 single point with density of states (31 atoms, 80 k-points, 630-point k-mesh for the density of states): 56 s on 16 vCPUs (AMD EPYC)."]}}